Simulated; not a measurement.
{"formula": "BaO3", "space_group": "Aea2", "property": "lattice thermal conductivity", "of": {"temperature_K": 600}, "method": {"name": "the phonons' Boltzmann equation with three-phonon, four-phonon and isotope scattering, and wave-like tunnelling between branches, on forces from r²SCAN", "program": "The DFT code, phono3py 4.13 and FourPhonon 1.3, with our own scripts for the force constants", "known_error": "In our tests near 300 K, some in PBEsol, crystals that were too anharmonic for this method or had imaginary modes came out at 0.3 to 4 times the measured value."}, "notes": ["An element's sites are numbered in the order in which the structure lists them.", "Wavevectors q are in the reciprocal axes of the conventional cell.", "The remaining notes are on the crystal's structure and ground state.", "The gap in r²SCAN is typically 20 to 30% too narrow, by our tests."], "caution": "Some of these results are doubtful; see the notes after them.", "structure": {"cell": {"a": 5.863, "b": 7.225, "c": 6.33}, "sites": [["Ba", "4a", 0, 0, 0], ["O", "4a", 0, 0, 0.4721], ["O", "8b", 0.093, 0.1436, 0.6061]], "relaxed_in": "r²SCAN", "starting_structure": "a calculated one from the Open Quantum Materials Database"}, "values": {"conductivity_W_per_m_K": null}, "ground_state": {"method": "r²SCAN", "program": "dft", "energy_above_hull_meV_per_atom": 103, "magnetic_order": "none"}, "notes_on_the_results": {"notes": ["The conductivity isn't settled, since the calculation gives its phonons a mean width of 17.1% of their frequencies, counting none as over 100%, which is too wide for the method, whose limit is 8%. That width may be the method's error, since the crystal has stiff bonds, with phonons up to 914 cm⁻¹, and where such bonds swing, as in a molecular ion, this method can overstate four-phonon scattering. Without four-phonon scattering, whose calculated rates are unsure once they are so high, the mean width would be 7.0%. The fitted force constants give no imaginary phonon.", "The solution itself came to 1.11 W/(m K), as a mean over directions. That and the figures below may be far off, and count as no values. In our tests, crystals that were too anharmonic mostly came out at 0.4 to 0.9 times their measured conductivities, but CuI at 4 times. The force constants were fitted to the forces in 178 randomly displaced supercells, with Born charges found by perturbation theory with r²SCAN.", "By direction, the solution came to 1.01 W/(m K) along a, 1.40 along b and 0.93 along c.", "The heat capacity is 2.31 MJ/(m³ K). In displacements as large as classical thermal motion's, the cubic forces are 30% of the harmonic ones. The strongest bonds set that figure, which says little of a loosely held atom. Over all the modes, most of which carry little heat, the phonons' widths are on average 17.1% of their frequencies, and would be 7.0% without four-phonon scattering. Four-phonon collisions make 34% of the scattering of those that carry the heat.", "Half of the heat is carried by phonons below 44 cm⁻¹, and nine tenths below 93, in a spectrum that reaches 914 and whose widest gap runs from 335 to 526. Half is carried by free paths of over 4.7 nm, in modes that hold 1.2% of the heat capacity. Half is carried by phonons that are faster than 2.0 km/s, and half by those that live longer than 2.2 ps. These medians follow whichever modes still carry the heat, so more scattering can raise them.", "By frequency, in steps of 20 cm⁻¹ from zero, the shares of the heat are 18, 26, 22, 17, 9, 3 and 2%, with 4% above 140. By branch, counted from the lowest at each wavevector, the first 6 carry 22, 30, 23, 12, 5 and 2%, and the other 18 together 6%.", "These are the 8 modes with the largest shares of the heat on this mesh of 1,458 wavevectors, each with its number of equivalent wavevectors, its frequency, speed and lifetime, and their joint share: branch 2 at q = (0, 0, 1/9), ×2, 12 cm⁻¹, 2.0 km/s, 65 ps, 2.9%; branch 2 at q = (1/9, 1/9, 0), ×4, 16 cm⁻¹, 2.0 km/s, 29 ps, 2.3%; branch 3 at q = (0, 1/9, 1/9), ×4, 32 cm⁻¹, 4.2 km/s, 7.2 ps, 2.3%; branch 3 at q = (1/9, 1/9, 1/9), ×8, 42 cm⁻¹, 4.2 km/s, 3.7 ps, 2.2%; branch 1 at q = (0, 1/9, 1/9), ×4, 17 cm⁻¹, 2.1 km/s, 25 ps, 2.1%; branch 3 at q = (0, 1/9, 0), ×2, 25 cm⁻¹, 4.8 km/s, 9.8 ps, 2.1%; branch 1 at q = (1/9, 0, 0), ×2, 13 cm⁻¹, 2.1 km/s, 35 ps, 1.9%; branch 1 at q = (0, 1/9, 0), ×2, 9 cm⁻¹, 1.7 km/s, 71 ps, 1.9%. The modes nearest Γ also stand for the longer waves that the mesh misses, so their shares, and those of the lowest frequencies, depend on the mesh. The four-phonon rates are sampled at random, so the lifetime and share of a mode that is scattered mostly that way can be far off.", "It would be 40% higher without four-phonon scattering, the same with one isotope of each element, and 1% lower by relaxation times, which treat every collision as resisting the flow. Tunnelling between modes gives 36% of it, or 0.40 W/(m K), which is left out of the shares of the heat above. Our own correction for the longest sound waves, which phono3py's mesh samples poorly, gives 7% of the conductivity. In grains of 100 nm, whose walls scatter every phonon, it is 1.02 W/(m K), or 92% as much. Of the heat in those grains, tunnelling aside, half is carried below 50 cm⁻¹ and nine tenths below 98, and the lowest three branches carry 71%. With the bulk crystal's tunnelling, the conductivity within such a grain is 0.93 W/(m K) along a, 1.28 along b and 0.83 along c. Tunnelling isn't calculated again for the mean values without four-phonon scattering, with one isotope of each element and in grains, but is held at 0.40 W/(m K).", "By the fitted force constants, the lowest optical mode at Γ is 44 cm⁻¹, moving the atoms mostly along b, with 52% of its kinetic energy on Ba and 48% on O (29% on O2 and 19% on O1); and the lowest mode of the waves that double the cell, at q = (1/2, 1/2, 1/2), is 47 cm⁻¹, with 86% of its kinetic energy on Ba and 14% on O (13% on O2).", "At 600 K its phonons are strongly damped. Heat then also shifts their frequencies, which is left out, and can change the value by a third or more. The widths and the four-phonon share may be too high, and the conductivity too low, since the crystal has stiff bonds, with phonons up to 914 cm⁻¹, and where such bonds swing, as in a molecular ion, this method can overstate four-phonon scattering.", "A separate calculation of its harmonic spectrum, by frozen waves, found no imaginary mode at its own wavevectors."]}, "run_times": {"this_property": ["Drawing of randomly displaced supercells: 2 s on 4 vCPUs (AMD EPYC).", "r²SCAN single point, 176 runs: from 7 s (24 atoms, 2×2×2 k-mesh) to 24 s (40 atoms, 9 k-points) on 4 vCPUs (AMD EPYC), summing to 42 min.", "r²SCAN single point, 6 runs (40 atoms, 12 k-points): 9 to 11 s each on 16 vCPUs (AMD EPYC), summing to 62 s.", "r²SCAN DFPT permittivity and Born charges with their ground state (8 atoms, 128 k-points, further k-points of its own for the field's response): 21 s on 4 vCPUs (Intel Xeon 6975P-C).", "phono3py and FourPhonon, phonon Boltzmann transport with three-phonon scattering and randomly sampled four-phonon processes, after a fit of force constants to given forces (8 atoms, 1,458 three-phonon q-points): 4.3 min on 16 vCPUs (Intel Xeon).", "Together these used 4.2 vCPU-hours."]}}